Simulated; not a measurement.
{"formula": "Ag2Sc2NpS6", "space_group": "C2/m", "property": "electric field gradients and quadrupole couplings", "method": {"name": "r²SCAN", "program": "dft", "known_error": "In our tests on 74 crystals, none a known magnet or with a U, 83 quadrupole couplings lay typically 10% from the measured ones, but small ones can be far off, and in four salts with nearly degenerate d orbitals Fe's Mössbauer splittings were mostly 1.6 to 3 times too large."}, "notes": ["The gradients are for atoms at rest. Vzz is the tensor's principal value of largest size. A coupling is the size of eQVzz/h, for the isotope's tabulated quadrupole moment Q (Stone, IAEA, INDC(NDS)-0833, 2021). A site's number counts its element's sites in the structure's order.", "Spin–orbit coupling is left out, which can move the gradients at and beside Np. In our tests it moved some heavy elements' by next to nothing, and Bi's in Bi₂Se₃ by over half.", "The gradients are those of the magnetic state, whose order, uneven filling of the orbitals or slight distortion can give a site a gradient or an asymmetry that the structure's symmetry forbids. Where it makes a site's atoms differ, the largest is given. An NQR line leaves out the hyperfine field of that order, which would split it.", "The remaining notes are on the crystal's structure and ground state.", "A partly filled 5f shell has several states in r²SCAN, and a calculation can end in one that is up to 0.1 eV per atom above the lowest, with another gap and another ranking of the magnetic orders.", "The ground state's moments on neptunium are the spins alone, without the orbital moments that spin–orbit coupling brings. The real moments on neptunium, and their order, may be quite different, or they may vanish.", "r²SCAN puts the filled 5f levels of neptunium too high and the empty ones too low, so the real gap may be much wider than r²SCAN's.", "r²SCAN can choose the wrong magnetic order, or give one to a crystal that really has none."], "caution": "Some of these results are doubtful; see the notes after them.", "values": {"sites": {"Ag": {"Vzz_1e21_V_per_m2": -9.65, "asymmetry": 0.51}, "Sc": {"Vzz_1e21_V_per_m2": 1.02, "asymmetry": 0.34, "Vzz_axis": "at 80° to its shortest bond (to S)", "isotope": "45Sc", "quadrupole_coupling_size_MHz": 5.41, "highest_NQR_line_MHz": 1.15}, "Np": {"Vzz_1e21_V_per_m2": null}, "S1": {"Vzz_1e21_V_per_m2": 3.91, "asymmetry": 0.91, "isotope": "33S", "quadrupole_coupling_size_MHz": 6.57, "highest_NQR_line_MHz": 3.71}, "S2": {"Vzz_1e21_V_per_m2": 4.1, "asymmetry": 0.15, "isotope": "33S", "quadrupole_coupling_size_MHz": 6.88, "highest_NQR_line_MHz": 3.45}}}, "structure": {"cell": {"a": 6.622, "b": 11.575, "c": 6.473, "beta": 100.54}, "sites": [["Ag", "4g", 0, 0.1288, 0], ["Sc", "4h", 0, 0.3346, 0.5], ["Np", "2c", 0, 0, 0.5], ["S", "4i", 0.3026, 0, 0.2756], ["S", "8j", 0.2102, 0.174, 0.722]], "relaxed_in": "r²SCAN", "starting_structure": "a calculated one from the Alexandria database"}, "ground_state": {"method": "r²SCAN", "program": "dft", "energy_above_hull_meV_per_atom": 21, "magnetic_order": "antiferromagnetic"}, "notes_on_the_results": {"notes": ["In 10²¹ V/m², Vzz comes out as +22.5 (asymmetry 0.19) at Np. That isn't given as a value, since the f shell may be partly filled, and this calculation can't be relied on for which of its orbitals are filled.", "Where the asymmetry is near 1, Vzz's sign and axis say little."]}, "run_times": {"this_property": ["r²SCAN single point with electric field gradients (22 atoms, 96 k-points, spin-polarised): 61 s on 16 vCPUs (Intel Xeon)."]}}